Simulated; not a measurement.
{"formula": "Ge4SiS6", "space_group": "Cc", "property": "surface energy and band edges", "of": {"face": "(1 0 -1)", "terminations": ["Ge, with Ge at 0.55 Å and S at 1.04 Å beneath it as cut", "S, with S at 0.34 Å and 2 Ge at 1.23 Å beneath it as cut"]}, "method": {"name": "r²SCAN+rVV10 on a slab", "program": "dft"}, "notes": ["The cut breaks 2.0 Ge–S (2.49 Å) bonds per nm², for the two new faces together.", "The slab's two sides differ, so its energy and stress are their means, and any pair of numbers is in the order of the terminations.", "The slab is bare and stoichiometric. A learned potential (PET-OMat) chose its cut.", "The remaining notes are on the crystal's structure and ground state.", "The gap in r²SCAN+rVV10 is typically 20 to 30% too narrow, by our tests."], "caution": "Some of these results are doubtful; see the notes after them.", "values": {"mean_surface_energy_J_per_m2": null, "ionisation_energy_eV": null, "electron_affinity_eV": null}, "structure": {"cell": {"a": 13.762, "b": 6.585, "c": 12.298, "beta": 110.94}, "sites": [["Ge", "4a", 0, 0.0534, 0], ["Ge", "4a", 0.0424, 0.3742, 0.2851], ["Ge", "4a", 0.2261, 0.2797, 0.7194], ["Ge", "4a", 0.3701, 0.0943, 0.0613], ["Si", "4a", 0.3175, 0.2331, 0.2897], ["S", "4a", 0.0644, 0.2469, 0.4642], ["S", "4a", 0.2306, 0.2474, 0.11], ["S", "4a", 0.2505, 0.0004, 0.8622], ["S", "4a", 0.3068, 0.4968, 0.3863], ["S", "4a", 0.3717, 0.2288, 0.6609], ["S", "4a", 0.4812, 0.2301, 0.3225]], "relaxed_in": "r²SCAN+rVV10", "starting_structure": "a calculated one from the Alexandria database", "slab": {"atoms": 88, "thickness_A": 21.3, "surface_cell": {"a": 6.58, "b": 14.82, "gamma": 90.0}}}, "ground_state": {"method": "r²SCAN+rVV10", "program": "dft", "energy_above_hull_meV_per_atom": 123, "magnetic_order": "none"}, "notes_on_the_results": {"notes": ["As cut, the slab has an electric field inside, from a polar cut or from charge that passes between its sides, and it wasn't relaxed. Another termination of this face needn't have one. Such a field tilts a slab's levels, and makes its energy depend on its thickness. So its figures are unreliable, and none is given as a value."], "on_the_method": {"known_error": "None applies, since it gives no value."}}, "run_times": {"this_property": ["The learned potential PET-OMat, first guess at the structure, which DFT may not use (22 atoms): 12 s on 4 vCPUs (Intel Xeon).", "The learned potential PET-OMat, screening and relaxations of candidate slabs, 5 runs (at most 128 atoms): from 53 s (1 face) to 5.8 min (14 faces) on 16 vCPUs, summing to 13 min.", "r²SCAN+rVV10 single point, 26 runs: from 9 s (22 atoms, 32 k-points) to 7.8 min (110 atoms, 36 k-points, cell with vacuum) on 16 vCPUs (AMD EPYC), summing to 47 min.", "r²SCAN+rVV10 single point (44 atoms, 2 k-points, cell with vacuum): 24 s on 4 vCPUs (AMD EPYC).", "r²SCAN+rVV10 relaxation in a fixed cell, 2 runs (6 k-points, cell with vacuum, 6 steps): 31 s (44 atoms) and 57 s (66 atoms) on 16 vCPUs (AMD EPYC).", "r²SCAN+rVV10 single point with band energies (66 atoms, 8 k-points, bands at 14 k-points, cell with vacuum): 91 s on 16 vCPUs (AMD EPYC).", "r²SCAN+rVV10 single point with band energies, 2 runs (22 atoms, bands at 1 k-point): 15 s (15 k-points) and 19 s (24 k-points) on 4 vCPUs (AMD EPYC).", "HSE06 single point with band energies (22 atoms, 24 k-points, bands at 3 k-points): 19 s on 32 vCPUs (AMD EPYC).", "HSE06 single point (44 atoms, 2 k-points, cell with vacuum): 30 s on 16 vCPUs (AMD EPYC).", "Together these used 17 vCPU-hours.", "These runs were for 7 cuts of its faces together."]}}